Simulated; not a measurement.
{"formula": "Sr2MgCu4Ga3", "space_group": "P-4m2", "property": "electric field gradients and quadrupole couplings", "method": {"name": "r²SCAN", "program": "dft", "known_error": "In our tests on 74 crystals, 83 quadrupole couplings of various elements lay typically 10% from the measured ones, and within 25% four times in five, though small ones can be far off."}, "notes": ["The gradients are for atoms at rest. Vzz is the tensor's principal value of largest size. A coupling is the size of eQVzz/h, for the isotope's tabulated quadrupole moment Q (Stone, IAEA, INDC(NDS)-0833, 2021). A site's number counts its element's sites in the structure's order."], "caution": "Some of these results are doubtful; see the notes after them.", "structure": {"cell": {"a": 4.331, "c": 10.367}, "sites": [["Sr", "2g", 0, 0.5, 0.2625], ["Mg", "1a", 0, 0, 0], ["Cu", "1c", 0.5, 0.5, 0.5], ["Cu", "1d", 0, 0, 0.5], ["Cu", "2g", 0, 0.5, 0.8581], ["Ga", "1b", 0.5, 0.5, 0], ["Ga", "2g", 0, 0.5, 0.6146]], "relaxed_in": "r²SCAN", "starting_structure": "a calculated one from the Alexandria database"}, "values": {"sites": {"Sr": {"Vzz_1e21_V_per_m2": 1.48, "asymmetry": 0.16, "isotope": "87Sr", "quadrupole_coupling_size_MHz": 10.9, "highest_NQR_line_MHz": 1.81}, "Mg": {"Vzz_1e21_V_per_m2": 0.65, "asymmetry": 0.0, "isotope": "25Mg", "quadrupole_coupling_size_MHz": 3.13, "highest_NQR_line_MHz": 0.94}, "Cu1": {"Vzz_1e21_V_per_m2": 2.11, "asymmetry": 0.0, "Vzz_axis": "along c", "isotope": "63Cu", "quadrupole_coupling_size_MHz": 11.2, "highest_NQR_line_MHz": 5.62}, "Cu2": {"Vzz_1e21_V_per_m2": 2.09, "asymmetry": 0.0, "Vzz_axis": "along c", "isotope": "63Cu", "quadrupole_coupling_size_MHz": 11.1, "highest_NQR_line_MHz": 5.56}, "Cu3": {"Vzz_1e21_V_per_m2": 3.71, "asymmetry": 0.14, "Vzz_axis": "at right angles to c", "isotope": "63Cu", "quadrupole_coupling_size_MHz": 19.7, "highest_NQR_line_MHz": 9.89}, "Ga1": {"Vzz_1e21_V_per_m2": -1.97, "asymmetry": 0.0, "isotope": "69Ga", "quadrupole_coupling_size_MHz": 8.13, "highest_NQR_line_MHz": 4.07}, "Ga2": {"Vzz_1e21_V_per_m2": 0.65, "asymmetry": 0.05, "isotope": "69Ga", "quadrupole_coupling_size_MHz": 2.71, "highest_NQR_line_MHz": 1.35}}}, "ground_state": {"method": "r²SCAN", "program": "dft", "energy_above_hull_meV_per_atom": 78, "magnetic_order": "none"}, "notes_on_the_results": {"notes": ["By Löwdin's projections, Cu1's d orbitals hold 9.71 electrons, and dxy + dx²−y² − (dxz + dyz)/2 − dz² is −0.01, with z along the axis of Vzz; Cu2's d orbitals hold 9.71 electrons, and dxy + dx²−y² − (dxz + dyz)/2 − dz² is −0.02, with z along the axis of Vzz; Cu3's d orbitals hold 9.76 electrons, and dxy + dx²−y² − (dxz + dyz)/2 − dz² is −0.02, with z along the axis of Vzz. These counts move charge from anions to cations, so they compare only between sites with like neighbours, and to about 0.03 electron. A positive imbalance makes Vzz more positive, but uneven p orbitals, which aren't counted, often outweigh it.", "At Sr, Mg, Ga1 and Ga2, a coarser mesh of k-points may change the gradient by up to a quarter, or by 0.04 × 10²¹ V/m² where it is small."]}, "run_times": {"this_property": ["r²SCAN single point with electric field gradients (10 atoms, 2,000 k-points): 33 s on 16 vCPUs (AMD EPYC).", "r²SCAN single point with electric field gradients (10 atoms, 968 k-points): 2.2 min on 4 vCPUs (Intel Xeon).", "r²SCAN single point (10 atoms, 432 k-points): 1.7 min on 4 vCPUs (Intel Xeon).", "Together these used 24 vCPU-minutes."]}}